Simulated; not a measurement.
{"formula": "WTe2", "space_group": "P-6m2", "property": "refractive index and optical absorption", "method": {"name": "r²SCAN with spin–orbit coupling, by independent particles, with the shift that would give HSE06's gap without the coupling, and without excitons, local fields or phonons", "program": "dft", "known_error": "In our tests it missed 15 measured gaps of compounds of Tl, Pb or Bi by 0.4 eV on average, mostly too low, and eight refractive indices were 4% too high."}, "notes": ["Each transition is smeared by 0.1 eV, which limits how well an onset is placed.", "Local fields would lower the index and the absorption most for light polarised perpendicular to its layers. In our tests on four layered semiconductors, that index less the one within the layers was 0.2 to 0.6 too high, so a large birefringence may be half the real one, and a small one many times too small or of the wrong sign.", "The onsets share the error of HSE06's gap. In our tests on 150 semiconductors to which it gave 1 to 4 eV, HSE06 missed the measured gap by 0.3 eV on average, and was up to about 1 eV too narrow in ionic ones.", "The remaining notes are on the crystal's structure and ground state.", "Without spin–orbit coupling, a narrow gap in r²SCAN+rVV10 of a compound of Sb, Te, Hg or Tl can be too wide as well as too narrow.", "With spin–orbit coupling a gap in r²SCAN+rVV10 is usually too narrow, so it needn't be nearer the real one than the gap without."], "caution": "The crystal's structure or ground state is in some doubt; see the notes after the results.", "values": {"refractive_index_at_long_wavelengths": 3.72, "electronic_permittivity": 13.8, "refractive_index_at_589_nm": 4.14, "refractive_index_at_589_nm_by_polarisation": {"across c": 4.4, "along c": 3.63}, "birefringence_at_long_wavelengths": 0.837, "birefringence_at_589_nm": 0.769, "abbe_number": null, "onset_of_direct_absorption_at_1_per_μm_eV": 1.14, "onset_above_band_gap_eV": 0.08, "onset_of_direct_absorption_at_10_per_μm_eV": 1.73, "direct_absorption_at_589_nm_per_μm": 22, "efficiency_of_an_ideal_solar_cell_0.5_μm_thick_by_direct_absorption_percent": 30.0}, "structure": {"cell": {"a": 3.538, "c": 22.061}, "sites": [["W", "1a", 0, 0, 0], ["W", "2h", "1/3", "2/3", 0.3222], ["Te", "2g", 0, 0, 0.2406], ["Te", "2g", 0, 0, 0.4038], ["Te", "2h", "1/3", "2/3", 0.0816]], "relaxed_in": "r²SCAN+rVV10", "starting_structure": "a calculated one from the Alexandria database"}, "ground_state": {"method": "r²SCAN+rVV10", "program": "dft", "energy_above_hull_meV_per_atom": 42, "magnetic_order": "none"}, "notes_on_the_results": {"notes": ["Every transition is moved up by 0.29 eV, which without the coupling would make the least direct gap 1.39 eV, as in HSE06. The coupling narrows r²SCAN's least direct gap by 0.28 eV, to 0.82 eV, which the shift makes 1.11 eV. It narrows r²SCAN's band gap by 0.26 eV, and the same change turns the 1.31 eV in HSE06 into 1.05 eV.", "Some polarisation reaches 1 per μm at 1.12 eV, and at 1.78 eV all of them do, a spread of 0.65 eV. By axis, it is first reached at 1.12 eV across c and 1.78 eV along c.", "Up to 8 eV, the mean ε₂, smoothed, has peaks of 14 at 3.3 eV and 16 at 4.8 eV.", "Light of 589 nm lies above the direct gap, so the index there is the real part of a complex one, which we haven't tested and which can change fast with the wavelength. The mean index doesn't rise from 656 nm to 486, where it is 4.37 and 4.15, so it has no Abbe number.", "Sunlight (AM1.5G) offers 45.5 mA/cm² above the band gap of 1.05 eV, of which a film 500 nm thick on a mirror, with no reflection at its front, absorbs 42.8 by direct transitions. With only the radiative loss of a perfect absorber with that gap, a film's efficiency would be 30.0%.", "Without the coupling, by the same functional and shift, absorption would reach 1 per μm at 1.39 eV, which is 0.08 eV above its band gap of 1.31 eV; the spread between polarisations would be 0.61 eV; at 589 nm the absorption would be 21 per μm and the index 4.47; a film's efficiency would be 30.8%.", "The remaining notes are on the crystal's structure and ground state.", "The crystal lies 42 meV per atom above another structure of this formula, one from the Materials Project in space group Pmn2_1."]}, "run_times": {"this_property": ["r²SCAN single point, 2 runs (9 atoms): 8 s (49 k-points) and 22 s (242 k-points) on 4 vCPUs (AMD EPYC).", "r²SCAN single point with band energies, 3 runs (9 atoms, 49 k-points): from 12 s (bands at 14 k-points) to 23 s (bands at 39 k-points) on 4 vCPUs (AMD EPYC), summing to 49 s.", "HSE06 single point with band energies (9 atoms, 128 k-points, bands at 3 k-points): 61 s on 16 vCPUs (AMD EPYC).", "r²SCAN+SOC single point with band energies (9 atoms, 49 k-points, with a search for the band edges over many further k-points): 13 s on 16 vCPUs (AMD EPYC).", "r²SCAN+SOC single point with independent-particle optics (9 atoms, 200 k-points, 12,800-point k-mesh for the optics, 118 empty bands): 52 min on 32 vCPUs (AMD EPYC).", "r²SCAN single point with independent-particle optics (9 atoms, 200 k-points, 12,800-point k-mesh for the optics, 59 empty bands): 7.6 min on 16 vCPUs (AMD EPYC).", "r²SCAN single point with independent-particle optics (9 atoms, 128 k-points, 59 empty bands): 8.5 min on 4 vCPUs (AMD EPYC).", "Together these used 31 vCPU-hours."]}}